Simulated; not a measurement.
{"property": "core-level binding energies and their shifts (XPS)", "surface": "β-Si₃N₄(0001) with 6.0 NH₂ and 6.0 NH per nm²", "species": "What this step leaves on the surface.", "step": "Neutral ligand's displacement, on β-Si₃N₄(0001) with 6.0 NH₂ and 6.0 NH per nm²: a surface N displaces CO from Cr(CO)₆", "equation": "Cr(CO)₆ → Cr(CO)₅* + CO", "notation": "A star marks what is bound to the surface. CO is carbonyl.", "molecules": ["Cr(CO)₆, hexacarbonylchromium", "CO, carbon monoxide"], "structure_from": "r²SCAN+rVV10 in our DFT code relaxed it, after a search with a learned potential. In that functional the step's energy is +0.31 eV, where a negative one is downhill. That doesn't show that the step occurs, and the product may have lower forms.", "series": ["Core levels after a step on several surfaces: a surface X displaces CO from Cr(CO)₆, changing the surface", "Core levels after a step on β-Si₃N₄(0001) with 6.0 NH₂ and 6.0 NH per nm²: a surface N displaces CO from M(CO)₆, changing the central atom M"], "slab": "The slab was cut from the bulk crystal, with five atomic planes. Its lowest layers are held at the bulk's places, and their cut bonds are capped with H. Its top was annealed with the learned potential PET-MAD-S 1.6, and r²SCAN+rVV10 then chose among several forms. Here its cell has 45 Si, 69 N, 45 H, Cr, 5 C and 5 O in all, on 1.50 nm², which makes 0.67 of the added species per nm². The crystal's own narrow channels run straight through the slab, to its held back.", "definition": "A binding energy is the energy that takes one electron out of that atom's core shell, with the other electrons relaxed and the nuclei held, as in the main line of an X-ray photoelectron spectrum (XPS). It counts from the clean face's vacuum level, with the substrate's own lines held where they are on the clean face, as spectra are aligned in practice. A measured spectrum counts from the sample's Fermi level, and so lies several eV lower, so it's the distances between the lines here, the substrate's included, that compare with one. A shift is this line less the other, so that a positive one is a higher binding energy. Its initial-state part is the change in the depth of the shell's Kohn–Sham level without a hole, and its final-state part is the rest, which is negative where the hole is better screened. Satellites, multiplets and vibrations are left out.", "method": "Plane-wave PAW DFT in VASP 6.6.1, in r²SCAN, HSE06 and PBEsol, all on that one structure, with a cutoff of 450 eV, real-space projectors, Gaussian smearing of 0.05 eV, the Γ point, and the Coulomb kernel cut off across the vacuum. The PAW files are Si_GW, N_GW, H, Cr_sv, C and O. Each energy is the difference of two self-consistent total energies, with and without the hole (ΔSCF). The hole is spherical and has no spin, and the rest of the core is frozen. The runs have no spin. The electron leaves the slab. Our own classical correction turns the thin slab, with a hole in every cell, into a thick solid with one hole. It treats the hole as a charge in a layered dielectric (after Komsa and Pasquarello, Phys. Rev. Lett. 110, 095505, 2013), whose permittivity is the slab's own answer to a field in r²SCAN. With a hole the bands' fillings are held, with few or no empty bands, so VASP's warnings of too few bands and of their order are expected. The energy is minimised until a step gains under 3 meV, or for at most 16 steps (twice, if those still gain over 30), in PBEsol from the ground state's orbitals, and then in each other functional from the last one's. That aims at the state which grows out of the ground state, though where the hole pulls an empty level down, electrons can drift into it. Charges are Bader's, from critic2, and count the hole's own. They're only a rough guide to a shift, since a hole makes its atom's basin swell, and the border between two atoms of one element moves easily. So a species' gain of Bader electrons overstates what the hole draws from the slab, most of all where its atom is bonded to the surface. A bond here is a distance within about 0.4 Å of the sum of two covalent radii.", "scale": "The calculation gives only differences, so each functional is made to match one measured line of each element, which no shift depends on: Cr 2p3/2 at 574.26 eV from the Fermi level in chromium (as given by NIST Technical Note 1289), with HSE06 made to match r²SCAN on Cr(CO)6 gas instead; O 1s at 539.9 eV in H2O gas (as given by Ozaki et al., 2016); C 1s at 290.84 eV in CH4 gas (as given by Wang and Chong, 2025); N 1s at 405.52 eV in NH3 gas (as given by Jana and Herbert, 2023); Si 2p3/2 at 107.1 eV in SiH4 gas (our estimate from the 107.3 eV that Ozaki et al., 2016 give for Si 2p, which we take for the doublet's centre). ", "known_errors": "Our lab check was on OH, water and small molecules on oxides, half of them on TiO₂. r²SCAN missed 14 measured shifts between two lines of one element in one sample by 0.30 eV on average, or 11% of their mean size (HSE06 by 0.31 eV and PBEsol by 0.29 eV), and by 1.1 at most, and had the right sign in 14 of the 14 of 0.2 eV or more. It missed 4 distances between lines of unlike elements by 0.34 eV on average, or 0.16% (HSE06 by 0.26 eV and PBEsol by 0.53 eV), and by 0.5 at most. That met our own marks. It had no case like this one, with such a species on this sort of substrate, so these values' errors may be larger. A transition metal's own line in a compound is less sure: r²SCAN missed 6 measured shifts of Ti, Cr, Fe and Co between gases by 0.45 eV on average, or 18% (HSE06 by 0.30 eV). The scale of Cr is set in a metallic crystal, and carries over to other materials less well. On such scales r²SCAN's binding energies of gases were off from measurements by -0.1 to +0.1 eV for Sn, -1.2 to -0.3 eV for Ti, -1.1 to -0.3 eV for Cr, +0.3 to +0.4 eV for Fe and +0.2 to +0.9 eV for Co (at most 0.3%), and no other element was tested. A distance between such a line and another element's has that error too, and shifts between like compounds should be surer. On the molecules by which we chose the PAW files, r²SCAN's shifts differed on average from those of all-electron PySCF, whose whole core relaxes, by 0.07 eV for Cr (1%; 2 molecules; 0.01 eV in the final-state part alone), 0.03 eV for O (2%; 8 molecules; 0.05 eV in the final-state part alone), 0.05 eV for C (1%; 10 molecules; 0.03 eV in the final-state part alone), 0.04 eV for N (1%; 8 molecules; 0.02 eV in the final-state part alone) and 0.18 eV for Si (7%; 6 molecules; 0.11 eV in the final-state part alone). In tests on a few insulators and semiconductors, a line moved by 0.03 eV on average and 0.16 at most with the holes twice as far apart, at the same coverage (21 holes, in PBEsol); by 0.03 eV on average and 0.10 at most with a thicker slab (9 holes, in PBEsol); by 0.01 eV on average and 0.08 at most with a finer k-mesh (15 holes, in PBEsol); by 0.03 eV on average and 0.13 at most with a cutoff of 600 eV and exact projectors (9 holes, in r²SCAN). Between our thin slabs of one compound, the distance of the substrate's own lines from each other varies by up to about 0.4 eV (0.7 in SrTiO₃). No shift of a surface species from a free molecule was checked against measurements, and such a one also has the error of the face's vacuum level. The lines are for this coverage, and include the field of the species in the other cells. In three PBEsol tests outside metals, a quarter of the coverage moved a line by 0.14 to 0.37 eV, or 14 to 27% of the species' change to the vacuum level. A line also depends on its structure: bonds 0.02 Å shorter moved one molecule's Hf 4f by 0.22 eV.", "substrate": {"about": "Its own lines are of a hole on one atom near the clean slab's middle, which is only 4 Å under its outermost atoms, moved by their initial-state shifts to the mean of that element's atoms there.", "binding_energy_eV": {"Si 2p3/2": {"r²SCAN": 104.67, "HSE06": 104.68, "PBEsol": 104.55}, "N 1s": {"r²SCAN": 400.42, "HSE06": 400.44, "PBEsol": 400.55}}, "standard_deviation_of_those_atoms'_levels_in_r²SCAN_eV": {"Si": 0.05, "N": 0.1}, "electronic_permittivity_in_the_slab's_middle_in_r²SCAN": 4.1, "change_of_the_vacuum_level_from_the_clean_face's_in_r²SCAN_eV": 1.27}, "lines": [{"line": "Cr 2p3/2", "atom": "Cr1", "which_is": "Cr in C5CrO5, bonded to 5 C, and to N of the surface", "atoms_like_it_with_itself": 1, "bond_lengths_ang": {"C": [1.83, 1.88, 1.89, 1.89, 1.89], "surface N": [2.23]}, "height_over_the_clean_face's_outermost_heavy_atom_ang": 2.2, "binding_energy_eV": {"r²SCAN": 579.01, "HSE06": 579.06, "PBEsol": 579.01}, "shifts": [{"from": "free Cr(CO)6's Cr bonded to 6 C", "eV": {"r²SCAN": -2.65, "HSE06": -2.6, "PBEsol": -2.69}, "initial-state_part_in_r²SCAN_eV": -1.74, "final-state_part_in_r²SCAN_eV": -0.91}], "in_r²SCAN": {"bader_charge_without_and_with_the_hole_e": [1.24, 1.04], "species'_gain_of_bader_electrons_with_the_hole": 0.17, "correction_for_the_hole's_images_already_included_eV": 2.49}}, {"line": "O 1s", "atom": "O2", "which_is": "O in C5CrO5, bonded to C", "atoms_like_it_with_itself": 1, "bond_lengths_ang": {"C": [1.15]}, "height_over_the_clean_face's_outermost_heavy_atom_ang": 5.1, "binding_energy_eV": {"r²SCAN": 536.81, "HSE06": 536.81, "PBEsol": 536.8}, "shifts": [{"from": "free Cr(CO)6's O bonded to C", "eV": {"r²SCAN": -3.1, "HSE06": -3.09, "PBEsol": -3.1}, "initial-state_part_in_r²SCAN_eV": -2.26, "final-state_part_in_r²SCAN_eV": -0.84}], "in_r²SCAN": {"bader_charge_without_and_with_the_hole_e": [-1.17, -0.67], "species'_gain_of_bader_electrons_with_the_hole": 0.14, "correction_for_the_hole's_images_already_included_eV": 2.6}}, {"line": "O 1s", "atom": "O3", "which_is": "O in C5CrO5, bonded to C", "atoms_like_it_with_itself": 4, "bond_lengths_ang": {"C": [1.15]}, "height_over_the_clean_face's_outermost_heavy_atom_ang": 2.4, "doubt": "Its energy was slow to settle, probably as electrons drifted into a level that the hole pulls down. So every functional's value may include some or all of that transfer, and a measured line may be split, or lie higher. ", "binding_energy_eV": {"r²SCAN": 537.28, "HSE06": 537.31, "PBEsol": 537.25}, "shifts": [{"from": "free Cr(CO)6's O bonded to C", "eV": {"r²SCAN": -2.63, "HSE06": -2.6, "PBEsol": -2.65}, "initial-state_part_in_r²SCAN_eV": -1.62, "final-state_part_in_r²SCAN_eV": -1.01}], "in_r²SCAN": {"bader_charge_without_and_with_the_hole_e": [-1.17, -0.7], "species'_gain_of_bader_electrons_with_the_hole": 0.14, "range_of_the_like_atoms'_initial-state_shifts_from_this_one_eV": [-0.12, 0.14], "correction_for_the_hole's_images_already_included_eV": 2.47}}, {"line": "C 1s", "atom": "C4", "which_is": "C in C5CrO5, bonded to O and Cr", "atoms_like_it_with_itself": 5, "bond_lengths_ang": {"O": [1.15], "Cr": [1.89]}, "height_over_the_clean_face's_outermost_heavy_atom_ang": 2.2, "doubt": "Its energy was slow to settle, probably as electrons drifted into a level that the hole pulls down. So every functional's value may include some or all of that transfer, and a measured line may be split, or lie higher. ", "binding_energy_eV": {"r²SCAN": 290.85, "HSE06": 291.25, "PBEsol": 290.84}, "shifts": [{"from": "free Cr(CO)6's C bonded to O and Cr", "eV": {"r²SCAN": -2.71, "HSE06": -2.67, "PBEsol": -2.72}, "initial-state_part_in_r²SCAN_eV": -1.65, "final-state_part_in_r²SCAN_eV": -1.06}], "in_r²SCAN": {"bader_charge_without_and_with_the_hole_e": [0.89, 0.34], "species'_gain_of_bader_electrons_with_the_hole": 0.15, "range_of_the_like_atoms'_initial-state_shifts_from_this_one_eV": [-0.41, 0.03], "correction_for_the_hole's_images_already_included_eV": 2.47}}, {"line": "N 1s", "atom": "N5", "which_is": "surface N bonded to 2 H and Si, and to Cr of the species", "atoms_like_it_with_itself": 1, "bond_lengths_ang": {"H": [1.02, 1.03], "Si": [1.77], "species Cr": [2.23]}, "hydrogen_bonds": ["donated to N, 1.97 Å from the H"], "height_over_the_clean_face's_outermost_heavy_atom_ang": 0.0, "binding_energy_eV": {"r²SCAN": 402.38, "HSE06": 402.38, "PBEsol": 402.4}, "shifts": [{"from": "the substrate's own line", "eV": {"r²SCAN": 1.96, "HSE06": 1.95, "PBEsol": 1.85}, "initial-state_part_in_r²SCAN_eV": 1.51, "final-state_part_in_r²SCAN_eV": 0.45}], "in_r²SCAN": {"bader_charge_without_and_with_the_hole_e": [-1.59, -1.45], "correction_for_the_hole's_images_already_included_eV": 2.19}}], "agreement_of_the_functionals": {"shifts_whose_sign_they_agree_on": 5, "shifts_whose_sign_they_disagree_on": 0, "their_mean_span": "0.06 eV, or 2% of the shifts' mean size"}, "clean_face's_top_atoms'_binding_energies_in_r²SCAN_eV": ["N bonded to 2 H and Si, 0.0 Å deep: 402.16", "N bonded to H and 2 Si, 1.5 Å deep: 400.95", "N bonded to 3 Si, 1.2 Å deep: 400.59", "N bonded to 3 Si, 2.9 Å deep: 400.64"], "structure": {"about": "In Å, with z along the outward normal. The atoms with lines are numbered, and the rest of the species and the slab's nearest atoms follow.", "cell_ang": [[13.158, 0.0, 0.0], [-6.579, 11.395, 0.0], [0.0, 0.0, 24.0]], "atoms": ["Cr1 0.00 0.00 0.00", "O2 -0.41 0.12 2.95", "O3 -1.94 -2.31 0.23", "C4 -1.17 -1.48 0.04", "N5 0.54 -0.22 -2.15", "C 1.00 1.58 0.21", "O 1.53 2.57 0.46", "C -1.56 1.06 -0.13", "O -2.52 1.67 -0.02", "C 1.49 -1.12 0.34", "O 2.37 -1.81 0.62", "C -0.25 0.08 1.81", "H 1.56 -0.24 -2.11", "H 0.30 -1.19 -2.38", "Si 0.13 0.72 -3.60", "H 2.52 3.20 -1.32", "H -1.94 -3.33 -2.05", "H -2.69 -0.16 -2.06", "H -0.75 3.33 -1.33", "H -0.79 -4.30 -1.34", "N 0.81 2.28 -3.43", "N -1.56 0.90 -3.66", "N 0.79 -2.61 -3.67", "H 1.58 -2.72 -3.03", "N 0.55 -0.14 -5.05", "H -1.90 1.59 -2.99", "H 3.46 0.47 -2.84", "N -1.26 -4.06 -2.21", "H -4.10 -0.67 -1.33", "N 2.98 3.38 -2.19", "N -1.23 3.58 -2.19", "N -3.66 -0.39 -2.20", "N 3.18 0.94 -3.69", "H 2.44 -4.45 -1.35", "Si 1.27 -1.72 -5.06", "H -1.91 4.31 -2.03"]}, "run_times": ["the ground state of a slab in VASP, in PBEsol and then r²SCAN and then HSE06, with its answer to a field (170 atoms): 2,189 s on 16 vCPUs (Intel Xeon).", "a core hole of a slab in VASP, in PBEsol and then r²SCAN and then HSE06, 5 runs (170 atoms): 1,078 to 1,834 s each on 16 vCPUs (AMD EPYC, Intel Xeon)."]}